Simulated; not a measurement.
{"formula": "RbGaAl2Cl8", "space_group": "R-3", "property": "spin–orbit splittings at the band edges", "method": {"name": "r²SCAN with spin–orbit coupling", "program": "dft", "known_error": "In our tests on 11 semiconductors with no atom heavier than tellurium, r²SCAN's split-off energies were typically 5% under the measured ones (in Carrier and Wei, arXiv:cond-mat/0403409), while its gaps are usually too narrow, and its spin splittings have had only one test against measurement (Sakano et al., arXiv:1205.3005)."}, "notes": ["The bands, and so the gap, were made self-consistent with spin–orbit coupling, with no atom moved.", "The crystal has an inversion, which with time reversal keeps every level twofold, so no band's spins are split.", "Coordinates of k are in the reciprocal axes of the conventional cell.", "The remaining notes are on the crystal's structure and ground state.", "The gap of a halide in r²SCAN+rVV10 is typically 25 to 35% too narrow, by our tests."], "structure": {"cell": {"a": 6.526, "c": 27.157}, "sites": [["Rb", "3a", 0, 0, 0], ["Ga", "3b", 0, 0, 0.5], ["Al", "6c", 0, 0, 0.2555], ["Cl", "6c", 0, 0, 0.3343], ["Cl", "18f", 0.0009, 0.3824, 0.437]], "relaxed_in": "r²SCAN+rVV10", "starting_structure": "a calculated one from the Alexandria database"}, "values": {"r²SCAN_gap_without_the_coupling_eV": 4.83, "r²SCAN_gap_with_the_coupling_eV": 4.83, "valence_top_at": "near k = (0.08, 0.17, 0.17)", "conduction_bottom_at": "zone-boundary point k = (0, 0, 1.5)", "valence_spin_splitting_meV": 0, "valence_spin_splitting_coefficient_α_eV_Å": 0, "conduction_spin_splitting_meV": 0, "conduction_spin_splitting_coefficient_α_eV_Å": 0}, "ground_state": {"method": "r²SCAN+rVV10", "program": "dft", "energy_above_hull_meV_per_atom": 24, "magnetic_order": "none"}, "notes_on_the_results": {"notes": ["Without the coupling, neither edge is a threefold level that lies clear of the other bands, so no split-off energy is given."]}, "run_times": {"this_property": ["r²SCAN single point, 2 runs (12 atoms): 5 s (32 k-points) and 12 s (196 k-points) on 4 vCPUs (Intel Xeon).", "r²SCAN single point with band energies (12 atoms, 32 k-points, bands at 51 k-points): 6 s on 16 vCPUs (AMD EPYC).", "r²SCAN single point with band energies (12 atoms, 32 k-points, bands at 18 k-points): 6 s on 4 vCPUs (Intel Xeon).", "r²SCAN+SOC single point with band energies (12 atoms, 32 k-points, with a search for the band edges over many further k-points): 7 s on 16 vCPUs (AMD EPYC).", "Together these used 5.0 vCPU-minutes."]}}